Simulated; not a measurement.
{"material": "amorphous GeMgO₃ on 4H-SiC", "family": "amorphous insulators on GaN and silicon carbide", "design": {"channel": "4H-SiC", "host": "Ge", "guest": "Mg", "share": 0.5, "nitrogen": 0}, "what": "one periodic stack of amorphous GeMgO₃ and 4H-SiC(0001), with two interfaces", "formula": "Mg22C120Ge22H24O78Si120", "method": "Quenched from the melt with the learned potential PET-MAD, and partly relaxed in r²SCAN with the channel's inner planes held. The barriers use this stack's line-up, HSE06 edges for the channel, and dielectric-dependent PBE0 edges for the vibrating glass. The channel is two mirrored halves, whose backs are capped with hydrogen and face each other across a gap.", "check_against_measurements": {"summary": "Barriers for holes were compared with 18 photoemission values from three groups, mostly of simple oxides on GaN. A change of insulator within one group's values was 0.63 eV off, against 1.03 eV for predicting no change, but among the metal oxides alone it was hardly better than predicting no change. Barriers for electrons failed the same check (1.6 eV off, no better than no change), and oxynitrides, the interface's own dipole and the other properties are unchecked.", "properties": {"barrier for holes": {"bar": "missed, with an error in a change of 0.63 eV, where 0.5 was allowed and predicting no change gives 1.03", "least_change_taken_as_resolved": "0.65 eV"}}, "failed": {"barrier for electrons": "an error in a change of 1.63 eV, against a bar of 0.50 and 1.60 for predicting no change"}}, "known_limit": "Against 12 measured cases on GaN and SiC, ten of this method's conduction edges were within about 0.8 eV, as often high as low. MgO's was about 3 eV too low, and that of an oxide of Al and Ti 1.5 eV too high. So a change in the barrier for electrons between insulators was no better than predicting none.", "caveats": ["By our own rule, a cell is partly crystallised if its cations' strongest Bragg peak is over half a perfect crystal's. Glassy ones have 0.15 to 0.4 of it, and some lie between.", "The hybrid's gaps of these glasses can miss those of real films by about 2 eV either way. Silica's is 9.9 eV against a measured 8.9 (Afanas'ev and Stesmans, 2000), and MgO's barriers on GaN are 2.3 eV for holes and 0.1 for electrons, against a measured 1.2 and 2.8 (Supardan and colleagues, 2019)."], "quench_ps": 14.7, "partly_crystallised": false, "strongest_bragg_peak_of_the_cations": 0.184, "barriers_ev": {"electrons": -0.124, "holes": 2.919}, "r2scan_gap_at_one_k_point_ev": 2.171, "largest_force_left_ev_angstrom": 0.046, "structure_from_learned_potential": {"lattice_angstrom": [[9.228, 5.328, 0.0], [-9.228, 5.328, 0.0], [0.0, 0.0, 45.394]], "sites_fractional": [["Si", 0.9958, 0.5017, 0.6049], ["Si", 0.1671, 0.8328, 0.6031], ["Si", 0.0053, 0.0039, 0.6043], ["Si", 0.1691, 0.3404, 0.6055], ["Si", 0.3382, 0.6719, 0.6049], ["Si", 0.3333, 0.1723, 0.6038], ["Si", 0.5023, 0.5053, 0.6051], ["Si", 0.6701, 0.8343, 0.6039], ["Si", 0.4994, 0.0022, 0.6047], ["Si", 0.664, 0.3316, 0.6025], ["Si", 0.832, 0.6673, 0.6016], ["Si", 0.8342, 0.1687, 0.6054], ["C", 0.1666, 0.666, 0.5908], ["C", 0.3327, 0.0024, 0.5902], ["C", 0.1666, 0.1716, 0.5902], ["C", 0.3364, 0.5039, 0.5907], ["C", 0.5039, 0.8376, 0.5904], ["C", 0.5005, 0.3378, 0.5901], ["C", 0.6669, 0.6681, 0.5894], ["C", 0.8368, 0.0016, 0.591], ["C", 0.6663, 0.1669, 0.5899], ["C", 0.8317, 0.5004, 0.5894], ["C", 0.0005, 0.8349, 0.59], ["C", 0.0008, 0.3376, 0.5911], ["Si", 0.1667, 0.666, 0.5487], ["Si", 0.3334, 0.0004, 0.5485], ["Si", 0.1663, 0.1677, 0.5486], ["Si", 0.3338, 0.5005, 0.5489], ["Si", 0.5008, 0.8342, 0.5487], ["Si", 0.4998, 0.3343, 0.5484], ["Si", 0.666, 0.6666, 0.548], ["Si", 0.834, 0.0005, 0.5489], ["Si", 0.6665, 0.1663, 0.5485], ["Si", 0.8331, 0.4997, 0.5479], ["Si", 0.0001, 0.834, 0.5481], ["Si", 0.0003, 0.3343, 0.5491], ["C", 0.1667, 0.5, 0.5345], ["C", 0.3333, 0.8333, 0.5345], ["C", 0.1667, 1.0, 0.5345], ["C", 0.3333, 0.3333, 0.5345], ["C", 0.5, 0.6667, 0.5345], ["C", 0.5, 0.1667, 0.5345], ["C", 0.6667, 0.5, 0.5345], ["C", 0.8333, 0.8333, 0.5345], ["C", 0.6667, 1.0, 0.5345], ["C", 0.8333, 0.3333, 0.5345], ["C", 0.0, 0.6667, 0.5345], ["C", 0.0, 0.1667, 0.5345], ["Si", 0.1667, 0.5, 0.4928], ["Si", 0.3333, 0.8333, 0.4928], ["Si", 0.1667, 1.0, 0.4928], ["Si", 0.3333, 0.3333, 0.4928], ["Si", 0.5, 0.6667, 0.4928], ["Si", 0.5, 0.1667, 0.4928], ["Si", 0.6667, 0.5, 0.4928], ["Si", 0.8333, 0.8333, 0.4928], ["Si", 0.6667, 1.0, 0.4928], ["Si", 0.8333, 0.3333, 0.4928], ["Si", 0.0, 0.6667, 0.4928], ["Si", 0.0, 0.1667, 0.4928], ["C", 0.1667, 0.6667, 0.4789], ["C", 0.3333, 0.0, 0.4789], ["C", 0.1667, 0.1667, 0.4789], ["C", 0.3333, 0.5, 0.4789], ["C", 0.5, 0.8333, 0.4789], ["C", 0.5, 0.3333, 0.4789], ["C", 0.6667, 0.6667, 0.4789], ["C", 0.8333, 0.0, 0.4789], ["C", 0.6667, 0.1667, 0.4789], ["C", 0.8333, 0.5, 0.4789], ["C", 0.0, 0.8333, 0.4789], ["C", 0.0, 0.3333, 0.4789], ["Si", 0.1667, 0.6667, 0.4373], ["Si", 0.3333, 0.0, 0.4373], ["Si", 0.1667, 0.1667, 0.4373], ["Si", 0.3333, 0.5, 0.4373], ["Si", 0.5, 0.8333, 0.4373], ["Si", 0.5, 0.3333, 0.4373], ["Si", 0.6667, 0.6667, 0.4373], ["Si", 0.8333, 0.0, 0.4373], ["Si", 0.6667, 0.1667, 0.4373], ["Si", 0.8333, 0.5, 0.4373], ["Si", 0.0, 0.8333, 0.4373], ["Si", 0.0, 0.3333, 0.4373], ["C", 1.0, 0.5, 0.4236], ["C", 0.1667, 0.8333, 0.4236], ["C", 0.0, 0.0, 0.4236], ["C", 0.1667, 0.3333, 0.4236], ["C", 0.3333, 0.6667, 0.4236], ["C", 0.3333, 0.1667, 0.4236], ["C", 0.5, 0.5, 0.4236], ["C", 0.6667, 0.8333, 0.4236], ["C", 0.5, 1.0, 0.4236], ["C", 0.6667, 0.3333, 0.4236], ["C", 0.8333, 0.6667, 0.4236], ["C", 0.8333, 0.1667, 0.4236], ["Si", 1.0, 0.5, 0.3818], ["Si", 0.1667, 0.8333, 0.3818], ["Si", 0.0, 0.0, 0.3818], ["Si", 0.1667, 0.3333, 0.3818], ["Si", 0.3333, 0.6667, 0.3818], ["Si", 0.3333, 0.1667, 0.3818], ["Si", 0.5, 0.5, 0.3818], ["Si", 0.6667, 0.8333, 0.3818], ["Si", 0.5, 1.0, 0.3818], ["Si", 0.6667, 0.3333, 0.3818], ["Si", 0.8333, 0.6667, 0.3818], ["Si", 0.8333, 0.1667, 0.3818], ["C", 0.1667, 0.6667, 0.3679], ["C", 0.3333, 0.0, 0.3679], ["C", 0.1667, 0.1667, 0.3679], ["C", 0.3333, 0.5, 0.3679], ["C", 0.5, 0.8333, 0.3679], ["C", 0.5, 0.3333, 0.3679], ["C", 0.6667, 0.6667, 0.3679], ["C", 0.8333, 0.0, 0.3679], ["C", 0.6667, 0.1667, 0.3679], ["C", 0.8333, 0.5, 0.3679], ["C", 0.0, 0.8333, 0.3679], ["C", 0.0, 0.3333, 0.3679], ["H", 0.1667, 0.6667, 0.3444], ["H", 0.3333, 0.0, 0.3444], ["H", 0.1667, 0.1667, 0.3444], ["H", 0.3333, 0.5, 0.3444], ["H", 0.5, 0.8333, 0.3444], ["H", 0.5, 0.3333, 0.3444], ["H", 0.6667, 0.6667, 0.3444], ["H", 0.8333, 0.0, 0.3444], ["H", 0.6667, 0.1667, 0.3444], ["H", 0.8333, 0.5, 0.3444], ["H", 0.0, 0.8333, 0.3444], ["H", 0.0, 0.3333, 0.3444], ["Si", 0.9947, 0.4972, 0.0007], ["Si", 0.1685, 0.8349, 0.9984], ["Si", 0.0002, 0.9982, 0.9989], ["Si", 0.1638, 0.3389, 0.999], ["Si", 0.3326, 0.6706, 0.0017], ["Si", 0.3372, 0.1705, 0.9981], ["Si", 0.501, 0.5077, 0.9997], ["Si", 0.6703, 0.8386, 0.0021], ["Si", 0.5007, 0.0062, 0.999], ["Si", 0.6665, 0.3318, 0.0021], ["Si", 0.8315, 0.6645, 0.0012], ["Si", 0.8351, 0.1693, 0.0009], ["C", 0.164, 0.6665, 0.0132], ["C", 0.3336, 0.0027, 0.0131], ["C", 0.1681, 0.17, 0.0112], ["C", 0.3327, 0.5024, 0.0136], ["C", 0.501, 0.8385, 0.0139], ["C", 0.5002, 0.3383, 0.0131], ["C", 0.6667, 0.6698, 0.0146], ["C", 0.8367, 0.0034, 0.014], ["C", 0.667, 0.1655, 0.0145], ["C", 0.8316, 0.4989, 0.0151], ["C", 0.0015, 0.8334, 0.0136], ["C", 0.9991, 0.3345, 0.0148], ["Si", 0.1659, 0.6667, 0.0553], ["Si", 0.3332, 0.0005, 0.055], ["Si", 0.1671, 0.1672, 0.0544], ["Si", 0.333, 0.5, 0.0554], ["Si", 0.5002, 0.8348, 0.0556], ["Si", 0.4995, 0.3343, 0.0552], ["Si", 0.6665, 0.6669, 0.0559], ["Si", 0.8342, 0.0006, 0.0557], ["Si", 0.6665, 0.1659, 0.0558], ["Si", 0.8332, 0.4998, 0.0561], ["Si", 0.0008, 0.8337, 0.0551], ["Si", 0.9999, 0.3335, 0.0559], ["C", 0.1667, 0.5, 0.0692], ["C", 0.3333, 0.8333, 0.0692], ["C", 0.1667, 1.0, 0.0692], ["C", 0.3333, 0.3333, 0.0692], ["C", 0.5, 0.6667, 0.0692], ["C", 0.5, 0.1667, 0.0692], ["C", 0.6667, 0.5, 0.0692], ["C", 0.8333, 0.8333, 0.0692], ["C", 0.6667, 1.0, 0.0692], ["C", 0.8333, 0.3333, 0.0692], ["C", 0.0, 0.6667, 0.0692], ["C", 0.0, 0.1667, 0.0692], ["Si", 0.1667, 0.5, 0.1109], ["Si", 0.3333, 0.8333, 0.1109], ["Si", 0.1667, 1.0, 0.1109], ["Si", 0.3333, 0.3333, 0.1109], ["Si", 0.5, 0.6667, 0.1109], ["Si", 0.5, 0.1667, 0.1109], ["Si", 0.6667, 0.5, 0.1109], ["Si", 0.8333, 0.8333, 0.1109], ["Si", 0.6667, 1.0, 0.1109], ["Si", 0.8333, 0.3333, 0.1109], ["Si", 0.0, 0.6667, 0.1109], ["Si", 0.0, 0.1667, 0.1109], ["C", 0.1667, 0.6667, 0.1248], ["C", 0.3333, 0.0, 0.1248], ["C", 0.1667, 0.1667, 0.1248], ["C", 0.3333, 0.5, 0.1248], ["C", 0.5, 0.8333, 0.1248], ["C", 0.5, 0.3333, 0.1248], ["C", 0.6667, 0.6667, 0.1248], ["C", 0.8333, 0.0, 0.1248], ["C", 0.6667, 0.1667, 0.1248], ["C", 0.8333, 0.5, 0.1248], ["C", 0.0, 0.8333, 0.1248], ["C", 0.0, 0.3333, 0.1248], ["Si", 0.1667, 0.6667, 0.1664], ["Si", 0.3333, 0.0, 0.1664], ["Si", 0.1667, 0.1667, 0.1664], ["Si", 0.3333, 0.5, 0.1664], ["Si", 0.5, 0.8333, 0.1664], ["Si", 0.5, 0.3333, 0.1664], ["Si", 0.6667, 0.6667, 0.1664], ["Si", 0.8333, 0.0, 0.1664], ["Si", 0.6667, 0.1667, 0.1664], ["Si", 0.8333, 0.5, 0.1664], ["Si", 0.0, 0.8333, 0.1664], ["Si", 0.0, 0.3333, 0.1664], ["C", 1.0, 0.5, 0.1802], ["C", 0.1667, 0.8333, 0.1802], ["C", 0.0, 0.0, 0.1802], ["C", 0.1667, 0.3333, 0.1802], ["C", 0.3333, 0.6667, 0.1802], ["C", 0.3333, 0.1667, 0.1802], ["C", 0.5, 0.5, 0.1802], ["C", 0.6667, 0.8333, 0.1802], ["C", 0.5, 1.0, 0.1802], ["C", 0.6667, 0.3333, 0.1802], ["C", 0.8333, 0.6667, 0.1802], ["C", 0.8333, 0.1667, 0.1802], ["Si", 1.0, 0.5, 0.2219], ["Si", 0.1667, 0.8333, 0.2219], ["Si", 0.0, 0.0, 0.2219], ["Si", 0.1667, 0.3333, 0.2219], ["Si", 0.3333, 0.6667, 0.2219], ["Si", 0.3333, 0.1667, 0.2219], ["Si", 0.5, 0.5, 0.2219], ["Si", 0.6667, 0.8333, 0.2219], ["Si", 0.5, 1.0, 0.2219], ["Si", 0.6667, 0.3333, 0.2219], ["Si", 0.8333, 0.6667, 0.2219], ["Si", 0.8333, 0.1667, 0.2219], ["C", 0.1667, 0.6667, 0.2358], ["C", 0.3333, 0.0, 0.2358], ["C", 0.1667, 0.1667, 0.2358], ["C", 0.3333, 0.5, 0.2358], ["C", 0.5, 0.8333, 0.2358], ["C", 0.5, 0.3333, 0.2358], ["C", 0.6667, 0.6667, 0.2358], ["C", 0.8333, 0.0, 0.2358], ["C", 0.6667, 0.1667, 0.2358], ["C", 0.8333, 0.5, 0.2358], ["C", 0.0, 0.8333, 0.2358], ["C", 0.0, 0.3333, 0.2358], ["H", 0.1667, 0.6667, 0.2593], ["H", 0.3333, 0.0, 0.2593], ["H", 0.1667, 0.1667, 0.2593], ["H", 0.3333, 0.5, 0.2593], ["H", 0.5, 0.8333, 0.2593], ["H", 0.5, 0.3333, 0.2593], ["H", 0.6667, 0.6667, 0.2593], ["H", 0.8333, 0.0, 0.2593], ["H", 0.6667, 0.1667, 0.2593], ["H", 0.8333, 0.5, 0.2593], ["H", 0.0, 0.8333, 0.2593], ["H", 0.0, 0.3333, 0.2593], ["Mg", 0.5046, 0.5618, 0.8378], ["O", 0.5119, 0.243, 0.7018], ["O", 0.9546, 0.3227, 0.739], ["Mg", 0.5297, 0.862, 0.6637], ["Mg", 0.1241, 0.098, 0.7724], ["Ge", 0.8162, 0.9015, 0.7664], ["Mg", 0.6138, 0.7938, 0.884], ["O", 0.6678, 0.2161, 0.7444], ["O", 0.4067, 0.3698, 0.857], ["O", 0.386, 0.6537, 0.7508], ["Mg", 0.198, 0.3787, 0.7907], ["O", 0.4234, 0.0453, 0.9108], ["O", 0.3769, 0.5423, 0.8045], ["O", 0.8104, 0.477, 0.8613], ["Mg", 0.8481, 0.2006, 0.68], ["O", 0.1718, 0.8319, 0.9623], ["O", 0.5831, 0.2311, 0.861], ["Mg", 0.6917, 0.5414, 0.7724], ["O", 0.1465, 0.4696, 0.7014], ["O", 0.9637, 0.4124, 0.9104], ["Ge", 0.0964, 0.3075, 0.7214], ["Mg", 0.1875, 0.202, 0.6654], ["O", 0.7444, 0.9802, 0.741], ["Ge", 0.626, 0.0458, 0.7296], ["O", 0.665, 0.3154, 0.9665], ["O", 0.6888, 0.7184, 0.7613], ["Ge", 0.2744, 0.6327, 0.8738], ["Ge", 0.7517, 0.2958, 0.8403], ["O", 0.2197, 0.7167, 0.9], ["O", 0.8272, 0.6502, 0.966], ["Ge", 0.1041, 0.6075, 0.8105], ["O", 0.697, 0.1344, 0.8175], ["O", 0.2693, 0.7433, 0.7965], ["Ge", 0.4231, 0.0707, 0.8717], ["O", 0.4923, 0.0007, 0.6406], ["Ge", 0.5061, 0.6931, 0.9496], ["O", 0.9088, 0.6647, 0.9123], ["O", 0.5376, 0.4235, 0.7402], ["O", 0.6503, 0.0451, 0.6918], ["O", 0.985, 0.1975, 0.917], ["O", 0.0506, 0.4384, 0.7955], ["Mg", 0.5493, 0.6456, 0.7268], ["Mg", 0.0017, 0.5135, 0.7199], ["O", 0.9231, 0.7571, 0.8548], ["O", 0.5966, 0.3401, 0.9179], ["O", 0.1816, 0.3521, 0.6414], ["O", 0.3525, 0.684, 0.6402], ["Ge", 0.8273, 0.7322, 0.8875], ["O", 0.0295, 0.0059, 0.6413], ["O", 0.6419, 0.616, 0.8793], ["O", 0.7752, 0.403, 0.8087], ["O", 0.9745, 0.9374, 0.7457], ["O", 0.5025, 0.5358, 0.9631], ["Ge", 0.0969, 0.9071, 0.6629], ["Ge", 0.8056, 0.4693, 0.6594], ["O", 0.5639, 0.8556, 0.7994], ["Ge", 0.2455, 0.2171, 0.8472], ["O", 0.8941, 0.2674, 0.8558], ["O", 0.4437, 0.9277, 0.7388], ["O", 0.2944, 0.3276, 0.7004], ["Ge", 0.6811, 0.3712, 0.7194], ["Mg", 0.281, 0.5272, 0.6684], ["Mg", 0.8755, 0.9337, 0.7057], ["O", 0.8175, 0.495, 0.7447], ["O", 0.4178, 0.7134, 0.696], ["Ge", 0.4047, 0.701, 0.7885], ["O", 0.9077, 0.0093, 0.7964], ["Mg", 0.8946, 0.0866, 0.8348], ["O", 0.2439, 0.0259, 0.6853], ["Ge", 0.8342, 0.5978, 0.8299], ["Ge", 0.0282, 0.3032, 0.884], ["O", 0.2083, 0.4493, 0.8841], ["Ge", 0.9922, 0.3346, 0.9439], ["Mg", 0.4481, 0.1288, 0.6646], ["O", 0.1502, 0.3587, 0.9634], ["O", 0.49, 0.762, 0.9171], ["Mg", 0.9912, 0.8104, 0.9456], ["O", 0.661, 0.3301, 0.6392], ["O", 0.8339, 0.1659, 0.64], ["O", 0.2061, 0.2135, 0.8099], ["O", 0.2786, 0.1039, 0.7451], ["O", 0.4982, 0.0205, 0.9622], ["O", 0.1804, 0.2885, 0.7533], ["O", 0.5174, 0.525, 0.6421], ["Ge", 0.3772, 0.2616, 0.7245], ["O", 0.6722, 0.8172, 0.6404], ["O", 0.6689, 0.841, 0.9653], ["Mg", 0.0081, 0.5942, 0.8863], ["O", 0.9997, 0.1543, 0.6965], ["O", 0.986, 0.9779, 0.9633], ["O", 0.8153, 0.8672, 0.9065], ["O", 0.3346, 0.183, 0.6392], ["O", 0.6831, 0.7514, 0.694], ["O", 0.8219, 0.6568, 0.639], ["Mg", 0.1409, 0.9127, 0.7236], ["Mg", 0.8559, 0.0091, 0.9378], ["O", 0.7117, 0.525, 0.6844], ["O", 0.2662, 0.0723, 0.8617], ["O", 0.8485, 0.1731, 0.9641], ["O", 0.9701, 0.474, 0.9646], ["O", 0.0732, 0.1806, 0.8619], ["O", 0.1246, 0.6025, 0.8494], ["O", 0.3484, 0.6885, 0.9653], ["O", 0.9758, 0.827, 0.6913], ["O", 0.1592, 0.726, 0.7259], ["O", 0.6784, 0.5868, 0.8155], ["Ge", 0.5864, 0.9571, 0.8315], ["O", 0.8246, 0.3768, 0.692], ["Mg", 0.848, 0.3419, 0.7718], ["Mg", 0.3353, 0.8407, 0.9338], ["Ge", 0.6769, 0.6601, 0.6615], ["O", 0.4407, 0.6914, 0.8576], ["O", 0.434, 0.9366, 0.8515], ["Mg", 0.789, 0.4831, 0.9396], ["Mg", 0.5829, 0.4054, 0.8792], ["Ge", 0.3329, 0.7501, 0.7246], ["O", 0.1543, 0.8186, 0.6393], ["Ge", 0.5074, 0.1879, 0.9415], ["O", 0.984, 0.6728, 0.8051], ["O", 0.9698, 0.5046, 0.6415], ["O", 0.7108, 0.9441, 0.8545], ["O", 0.3587, 0.178, 0.9619]]}, "structure_after_r2scan": {"lattice_angstrom": [[9.228, 5.328, 0.0], [-9.228, 5.328, 0.0], [0.0, 0.0, 45.394]], "sites_fractional": [["Si", 0.9953, 0.4997, 0.6045], ["Si", 0.1666, 0.8309, 0.6026], ["Si", 0.0048, 0.0017, 0.6039], ["Si", 0.1686, 0.3382, 0.6052], ["Si", 0.3372, 0.6699, 0.6045], ["Si", 0.333, 0.1703, 0.6034], ["Si", 0.5016, 0.503, 0.6046], ["Si", 0.6697, 0.8322, 0.6037], ["Si", 0.4993, 0.0001, 0.6043], ["Si", 0.6637, 0.3296, 0.6021], ["Si", 0.8317, 0.6653, 0.6013], ["Si", 0.8341, 0.1668, 0.6051], ["C", 0.1662, 0.6643, 0.5905], ["C", 0.3324, 0.0007, 0.5901], ["C", 0.1662, 0.1697, 0.5901], ["C", 0.3356, 0.5021, 0.5905], ["C", 0.5036, 0.8357, 0.5902], ["C", 0.5003, 0.3359, 0.5899], ["C", 0.6667, 0.6664, 0.5892], ["C", 0.8363, 0.9999, 0.5909], ["C", 0.6664, 0.1653, 0.5898], ["C", 0.8313, 0.4989, 0.5893], ["C", 0.9999, 0.833, 0.5898], ["C", 0.0006, 0.3358, 0.591], ["Si", 0.1665, 0.6655, 0.5486], ["Si", 0.3334, 0.0001, 0.5485], ["Si", 0.1662, 0.1674, 0.5485], ["Si", 0.3338, 0.5001, 0.5488], ["Si", 0.5009, 0.8339, 0.5486], ["Si", 0.4998, 0.334, 0.5483], ["Si", 0.666, 0.6663, 0.5479], ["Si", 0.834, 0.0001, 0.5488], ["Si", 0.6665, 0.1659, 0.5484], ["Si", 0.833, 0.4993, 0.5479], ["Si", 0.9999, 0.8336, 0.548], ["Si", 0.0003, 0.334, 0.549], ["C", 0.1667, 0.5, 0.5345], ["C", 0.3333, 0.8333, 0.5345], ["C", 0.1667, 1.0, 0.5345], ["C", 0.3333, 0.3333, 0.5345], ["C", 0.5, 0.6667, 0.5345], ["C", 0.5, 0.1667, 0.5345], ["C", 0.6667, 0.5, 0.5345], ["C", 0.8333, 0.8333, 0.5345], ["C", 0.6667, 1.0, 0.5345], ["C", 0.8333, 0.3333, 0.5345], ["C", 0.0, 0.6667, 0.5345], ["C", 0.0, 0.1667, 0.5345], ["Si", 0.1667, 0.5, 0.4928], ["Si", 0.3333, 0.8333, 0.4928], ["Si", 0.1667, 1.0, 0.4928], ["Si", 0.3333, 0.3333, 0.4928], ["Si", 0.5, 0.6667, 0.4928], ["Si", 0.5, 0.1667, 0.4928], ["Si", 0.6667, 0.5, 0.4928], ["Si", 0.8333, 0.8333, 0.4928], ["Si", 0.6667, 1.0, 0.4928], ["Si", 0.8333, 0.3333, 0.4928], ["Si", 0.0, 0.6667, 0.4928], ["Si", 0.0, 0.1667, 0.4928], ["C", 0.1667, 0.6667, 0.4789], ["C", 0.3333, 0.0, 0.4789], ["C", 0.1667, 0.1667, 0.4789], ["C", 0.3333, 0.5, 0.4789], ["C", 0.5, 0.8333, 0.4789], ["C", 0.5, 0.3333, 0.4789], ["C", 0.6667, 0.6667, 0.4789], ["C", 0.8333, 0.0, 0.4789], ["C", 0.6667, 0.1667, 0.4789], ["C", 0.8333, 0.5, 0.4789], ["C", 0.0, 0.8333, 0.4789], ["C", 0.0, 0.3333, 0.4789], ["Si", 0.1667, 0.6667, 0.4373], ["Si", 0.3333, 0.0, 0.4373], ["Si", 0.1667, 0.1667, 0.4373], ["Si", 0.3333, 0.5, 0.4373], ["Si", 0.5, 0.8333, 0.4373], ["Si", 0.5, 0.3333, 0.4373], ["Si", 0.6667, 0.6667, 0.4373], ["Si", 0.8333, 0.0, 0.4373], ["Si", 0.6667, 0.1667, 0.4373], ["Si", 0.8333, 0.5, 0.4373], ["Si", 0.0, 0.8333, 0.4373], ["Si", 0.0, 0.3333, 0.4373], ["C", 1.0, 0.5, 0.4236], ["C", 0.1667, 0.8333, 0.4236], ["C", 0.0, 0.0, 0.4236], ["C", 0.1667, 0.3333, 0.4236], ["C", 0.3333, 0.6667, 0.4236], ["C", 0.3333, 0.1667, 0.4236], ["C", 0.5, 0.5, 0.4236], ["C", 0.6667, 0.8333, 0.4236], ["C", 0.5, 1.0, 0.4236], ["C", 0.6667, 0.3333, 0.4236], ["C", 0.8333, 0.6667, 0.4236], ["C", 0.8333, 0.1667, 0.4236], ["Si", 1.0, 0.5, 0.3818], ["Si", 0.1667, 0.8333, 0.3818], ["Si", 0.0, 0.0, 0.3818], ["Si", 0.1667, 0.3333, 0.3818], ["Si", 0.3333, 0.6667, 0.3818], ["Si", 0.3333, 0.1667, 0.3818], ["Si", 0.5, 0.5, 0.3818], ["Si", 0.6667, 0.8333, 0.3818], ["Si", 0.5, 1.0, 0.3818], ["Si", 0.6667, 0.3333, 0.3818], ["Si", 0.8333, 0.6667, 0.3818], ["Si", 0.8333, 0.1667, 0.3818], ["C", 0.1667, 0.6667, 0.3679], ["C", 0.3333, 0.0, 0.3679], ["C", 0.1667, 0.1667, 0.3679], ["C", 0.3333, 0.5, 0.3679], ["C", 0.5, 0.8333, 0.3679], ["C", 0.5, 0.3333, 0.3679], ["C", 0.6667, 0.6667, 0.3679], ["C", 0.8333, 0.0, 0.3679], ["C", 0.6667, 0.1667, 0.3679], ["C", 0.8333, 0.5, 0.3679], ["C", 0.0, 0.8333, 0.3679], ["C", 0.0, 0.3333, 0.3679], ["H", 0.1667, 0.6667, 0.3444], ["H", 0.3333, 0.0, 0.3444], ["H", 0.1667, 0.1667, 0.3444], ["H", 0.3333, 0.5, 0.3444], ["H", 0.5, 0.8333, 0.3444], ["H", 0.5, 0.3333, 0.3444], ["H", 0.6667, 0.6667, 0.3444], ["H", 0.8333, 0.0, 0.3444], ["H", 0.6667, 0.1667, 0.3444], ["H", 0.8333, 0.5, 0.3444], ["H", 0.0, 0.8333, 0.3444], ["H", 0.0, 0.3333, 0.3444], ["Si", 0.9932, 0.4934, 0.0], ["Si", 0.1666, 0.8317, 0.9981], ["Si", 0.9988, 0.9947, 0.9987], ["Si", 0.1633, 0.3355, 0.9989], ["Si", 0.3315, 0.6675, 0.0013], ["Si", 0.3358, 0.1672, 0.9979], ["Si", 0.4997, 0.5033, 1.0], ["Si", 0.6685, 0.8351, 0.0017], ["Si", 0.4996, 0.0026, 0.9993], ["Si", 0.6648, 0.3287, 0.0023], ["Si", 0.8299, 0.6614, 0.0009], ["Si", 0.8334, 0.1658, 0.0007], ["C", 0.1628, 0.6635, 0.0128], ["C", 0.3321, 0.9996, 0.013], ["C", 0.1669, 0.167, 0.011], ["C", 0.3315, 0.4996, 0.0135], ["C", 0.4999, 0.8353, 0.0138], ["C", 0.4986, 0.3349, 0.0132], ["C", 0.6659, 0.667, 0.0144], ["C", 0.835, 0.0002, 0.0137], ["C", 0.6662, 0.1629, 0.0146], ["C", 0.8309, 0.4965, 0.0148], ["C", 0.0001, 0.8305, 0.0134], ["C", 0.9982, 0.3316, 0.0145], ["Si", 0.1655, 0.666, 0.0551], ["Si", 0.3328, 0.9998, 0.0548], ["Si", 0.1669, 0.1666, 0.0543], ["Si", 0.3327, 0.4995, 0.0553], ["Si", 0.5, 0.8343, 0.0555], ["Si", 0.4992, 0.3338, 0.0552], ["Si", 0.6665, 0.6665, 0.0558], ["Si", 0.8338, 0.0, 0.0555], ["Si", 0.6665, 0.1653, 0.0558], ["Si", 0.8332, 0.4994, 0.0559], ["Si", 0.0005, 0.833, 0.055], ["Si", 0.9996, 0.333, 0.0557], ["C", 0.1667, 0.5, 0.0692], ["C", 0.3333, 0.8333, 0.0692], ["C", 0.1667, 1.0, 0.0692], ["C", 0.3333, 0.3333, 0.0692], ["C", 0.5, 0.6667, 0.0692], ["C", 0.5, 0.1667, 0.0692], ["C", 0.6667, 0.5, 0.0692], ["C", 0.8333, 0.8333, 0.0692], ["C", 0.6667, 1.0, 0.0692], ["C", 0.8333, 0.3333, 0.0692], ["C", 0.0, 0.6667, 0.0692], ["C", 0.0, 0.1667, 0.0692], ["Si", 0.1667, 0.5, 0.1109], ["Si", 0.3333, 0.8333, 0.1109], ["Si", 0.1667, 1.0, 0.1109], ["Si", 0.3333, 0.3333, 0.1109], ["Si", 0.5, 0.6667, 0.1109], ["Si", 0.5, 0.1667, 0.1109], ["Si", 0.6667, 0.5, 0.1109], ["Si", 0.8333, 0.8333, 0.1109], ["Si", 0.6667, 1.0, 0.1109], ["Si", 0.8333, 0.3333, 0.1109], ["Si", 0.0, 0.6667, 0.1109], ["Si", 0.0, 0.1667, 0.1109], ["C", 0.1667, 0.6667, 0.1248], ["C", 0.3333, 0.0, 0.1248], ["C", 0.1667, 0.1667, 0.1248], ["C", 0.3333, 0.5, 0.1248], ["C", 0.5, 0.8333, 0.1248], ["C", 0.5, 0.3333, 0.1248], ["C", 0.6667, 0.6667, 0.1248], ["C", 0.8333, 0.0, 0.1248], ["C", 0.6667, 0.1667, 0.1248], ["C", 0.8333, 0.5, 0.1248], ["C", 0.0, 0.8333, 0.1248], ["C", 0.0, 0.3333, 0.1248], ["Si", 0.1667, 0.6667, 0.1664], ["Si", 0.3333, 0.0, 0.1664], ["Si", 0.1667, 0.1667, 0.1664], ["Si", 0.3333, 0.5, 0.1664], ["Si", 0.5, 0.8333, 0.1664], ["Si", 0.5, 0.3333, 0.1664], ["Si", 0.6667, 0.6667, 0.1664], ["Si", 0.8333, 0.0, 0.1664], ["Si", 0.6667, 0.1667, 0.1664], ["Si", 0.8333, 0.5, 0.1664], ["Si", 0.0, 0.8333, 0.1664], ["Si", 0.0, 0.3333, 0.1664], ["C", 1.0, 0.5, 0.1802], ["C", 0.1667, 0.8333, 0.1802], ["C", 0.0, 0.0, 0.1802], ["C", 0.1667, 0.3333, 0.1802], ["C", 0.3333, 0.6667, 0.1802], ["C", 0.3333, 0.1667, 0.1802], ["C", 0.5, 0.5, 0.1802], ["C", 0.6667, 0.8333, 0.1802], ["C", 0.5, 1.0, 0.1802], ["C", 0.6667, 0.3333, 0.1802], ["C", 0.8333, 0.6667, 0.1802], ["C", 0.8333, 0.1667, 0.1802], ["Si", 1.0, 0.5, 0.2219], ["Si", 0.1667, 0.8333, 0.2219], ["Si", 0.0, 0.0, 0.2219], ["Si", 0.1667, 0.3333, 0.2219], ["Si", 0.3333, 0.6667, 0.2219], ["Si", 0.3333, 0.1667, 0.2219], ["Si", 0.5, 0.5, 0.2219], ["Si", 0.6667, 0.8333, 0.2219], ["Si", 0.5, 1.0, 0.2219], ["Si", 0.6667, 0.3333, 0.2219], ["Si", 0.8333, 0.6667, 0.2219], ["Si", 0.8333, 0.1667, 0.2219], ["C", 0.1667, 0.6667, 0.2358], ["C", 0.3333, 0.0, 0.2358], ["C", 0.1667, 0.1667, 0.2358], ["C", 0.3333, 0.5, 0.2358], ["C", 0.5, 0.8333, 0.2358], ["C", 0.5, 0.3333, 0.2358], ["C", 0.6667, 0.6667, 0.2358], ["C", 0.8333, 0.0, 0.2358], ["C", 0.6667, 0.1667, 0.2358], ["C", 0.8333, 0.5, 0.2358], ["C", 0.0, 0.8333, 0.2358], ["C", 0.0, 0.3333, 0.2358], ["H", 0.1667, 0.6667, 0.2593], ["H", 0.3333, 0.0, 0.2593], ["H", 0.1667, 0.1667, 0.2593], ["H", 0.3333, 0.5, 0.2593], ["H", 0.5, 0.8333, 0.2593], ["H", 0.5, 0.3333, 0.2593], ["H", 0.6667, 0.6667, 0.2593], ["H", 0.8333, 0.0, 0.2593], ["H", 0.6667, 0.1667, 0.2593], ["H", 0.8333, 0.5, 0.2593], ["H", 0.0, 0.8333, 0.2593], ["H", 0.0, 0.3333, 0.2593], ["Mg", 0.5068, 0.5408, 0.8372], ["O", 0.5115, 0.2323, 0.7014], ["O", 0.9519, 0.3101, 0.7378], ["Mg", 0.5275, 0.8564, 0.663], ["Mg", 0.1235, 0.0823, 0.772], ["Ge", 0.8145, 0.8898, 0.7662], ["Mg", 0.615, 0.7698, 0.8836], ["O", 0.6667, 0.2056, 0.7441], ["O", 0.4112, 0.3484, 0.856], ["O", 0.3865, 0.6414, 0.7503], ["Mg", 0.2001, 0.36, 0.7909], ["O", 0.4173, 0.0304, 0.9112], ["O", 0.3832, 0.5236, 0.8032], ["O", 0.8111, 0.4548, 0.8615], ["Mg", 0.8482, 0.1937, 0.6799], ["O", 0.1671, 0.8261, 0.9619], ["O", 0.5847, 0.2093, 0.8615], ["Mg", 0.6899, 0.5314, 0.7713], ["O", 0.1482, 0.4603, 0.7014], ["O", 0.9716, 0.3985, 0.9095], ["Ge", 0.097, 0.2966, 0.7212], ["Mg", 0.1865, 0.1971, 0.6648], ["O", 0.7452, 0.9714, 0.7411], ["Ge", 0.6259, 0.0355, 0.7295], ["O", 0.6608, 0.31, 0.9668], ["O", 0.6861, 0.7071, 0.7607], ["Ge", 0.279, 0.6157, 0.8745], ["Ge", 0.7543, 0.2734, 0.8412], ["O", 0.2229, 0.7018, 0.8998], ["O", 0.8248, 0.6454, 0.9655], ["Ge", 0.1068, 0.5878, 0.8109], ["O", 0.6975, 0.1117, 0.8185], ["O", 0.2708, 0.7238, 0.7965], ["Ge", 0.4238, 0.05, 0.8721], ["O", 0.4925, 0.9973, 0.6402], ["Ge", 0.5034, 0.6824, 0.9496], ["O", 0.9116, 0.648, 0.9123], ["O", 0.5365, 0.4107, 0.7397], ["O", 0.6521, 0.0351, 0.6918], ["O", 0.9854, 0.1816, 0.9175], ["O", 0.0545, 0.421, 0.795], ["Mg", 0.5486, 0.6359, 0.7259], ["Mg", 0.0014, 0.5032, 0.7197], ["O", 0.9248, 0.7336, 0.8545], ["O", 0.5989, 0.3232, 0.9175], ["O", 0.181, 0.3482, 0.641], ["O", 0.3507, 0.6811, 0.6398], ["Ge", 0.8304, 0.7137, 0.8872], ["O", 0.0294, 0.0018, 0.641], ["O", 0.6458, 0.5968, 0.8785], ["O", 0.7801, 0.3805, 0.8094], ["O", 0.9719, 0.9242, 0.7453], ["O", 0.5003, 0.5268, 0.9633], ["Ge", 0.0955, 0.9019, 0.6623], ["Ge", 0.805, 0.4652, 0.6591], ["O", 0.5645, 0.8376, 0.7995], ["Ge", 0.2479, 0.196, 0.847], ["O", 0.8964, 0.2447, 0.8565], ["O", 0.4437, 0.9165, 0.7385], ["O", 0.2936, 0.3158, 0.7006], ["Ge", 0.6808, 0.3616, 0.7191], ["Mg", 0.2784, 0.5233, 0.6675], ["Mg", 0.8747, 0.9253, 0.7054], ["O", 0.817, 0.4836, 0.7448], ["O", 0.4168, 0.7059, 0.6955], ["Ge", 0.4069, 0.6829, 0.7883], ["O", 0.9075, 0.9944, 0.7964], ["Mg", 0.8974, 0.0663, 0.8355], ["O", 0.2432, 0.019, 0.6846], ["Ge", 0.8349, 0.573, 0.8295], ["Ge", 0.0336, 0.2855, 0.8844], ["O", 0.2142, 0.4313, 0.8837], ["Ge", 0.9923, 0.3238, 0.9439], ["Mg", 0.4488, 0.1268, 0.6635], ["O", 0.1514, 0.3538, 0.9631], ["O", 0.4896, 0.7399, 0.9157], ["Mg", 0.9861, 0.804, 0.9448], ["O", 0.6605, 0.327, 0.6388], ["O", 0.8343, 0.1636, 0.6398], ["O", 0.206, 0.1938, 0.8098], ["O", 0.2779, 0.0907, 0.7446], ["O", 0.4983, 0.0147, 0.9623], ["O", 0.1753, 0.2717, 0.7533], ["O", 0.5158, 0.5213, 0.6417], ["Ge", 0.3769, 0.2485, 0.7242], ["O", 0.6711, 0.8127, 0.6402], ["O", 0.665, 0.8346, 0.9646], ["Mg", 0.0106, 0.5777, 0.8862], ["O", 0.0001, 0.1451, 0.6958], ["O", 0.984, 0.9719, 0.9632], ["O", 0.8207, 0.8492, 0.9068], ["O", 0.3342, 0.1803, 0.6388], ["O", 0.6831, 0.7452, 0.6937], ["O", 0.82, 0.6516, 0.6387], ["Mg", 0.1397, 0.9017, 0.7228], ["Mg", 0.8509, 0.9958, 0.9379], ["O", 0.7089, 0.5179, 0.6841], ["O", 0.268, 0.0491, 0.86], ["O", 0.8459, 0.1661, 0.9638], ["O", 0.9669, 0.4651, 0.9638], ["O", 0.0778, 0.1622, 0.8623], ["O", 0.1278, 0.5819, 0.8496], ["O", 0.3487, 0.6848, 0.9648], ["O", 0.9749, 0.8187, 0.6906], ["O", 0.1592, 0.7156, 0.7254], ["O", 0.6812, 0.5659, 0.8147], ["Ge", 0.5876, 0.9346, 0.8324], ["O", 0.8227, 0.3697, 0.6914], ["Mg", 0.8493, 0.3283, 0.7714], ["Mg", 0.326, 0.8291, 0.9345], ["Ge", 0.6758, 0.6551, 0.6609], ["O", 0.4419, 0.6703, 0.8567], ["O", 0.4374, 0.9141, 0.8532], ["Mg", 0.7883, 0.4749, 0.9408], ["Mg", 0.5863, 0.3856, 0.8787], ["Ge", 0.3326, 0.7389, 0.7248], ["O", 0.1531, 0.8145, 0.6387], ["Ge", 0.5055, 0.177, 0.9422], ["O", 0.9857, 0.651, 0.805], ["O", 0.9689, 0.5011, 0.6412], ["O", 0.7137, 0.9187, 0.8542], ["O", 0.3573, 0.173, 0.9617]]}, "definitions": "The barrier for holes is the channel's valence edge less the insulator's, and that for electrons is the insulator's conduction edge less the channel's. By our own rule, the glass's valence edge passes over one filled level for every 20 anions, which in oxides usually puts it 0.2 to 0.7 eV under the highest, and with nitrogen can put it further. Its conduction edge passes over up to as many empty levels that are spread over fewer than ten atoms.", "run_times": ["r²SCAN and HSE06 on the channel's crystal (8 atoms): 8 s on 16 vCPUs (Intel Xeon).", "melt, quench and vibrations of the glass with PET-MAD, 6 runs (120 atoms): 2,277 to 2,876 s each on 4 vCPUs (AMD EPYC).", "r²SCAN relaxation of the glass in the DFT code, 6 runs (120 atoms): 166 to 656 s each on 16 vCPUs (AMD EPYC, Intel Xeon).", "levels of the glass in the DFT code, once with HSE06 and twice with dielectric-dependent PBE0, 6 runs (120 atoms): 335 to 704 s each on 16 vCPUs (AMD EPYC).", "melt and quench of the insulator on the channel with PET-MAD, 10 runs (290 atoms): 1,160 to 1,553 s each on 16 vCPUs (AMD EPYC).", "r²SCAN relaxation of the stack in the DFT code, 10 runs (386 atoms): 234 to 552 s each on 16 vCPUs (Intel Xeon)."]}